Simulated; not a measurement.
{"formula": "SrSe", "space_group": "Fm-3m", "property": "point defect", "of": {"defect": "interstitial Li"}, "method": {"name": "r²SCAN+rVV10 supercell at one k-point, searched from several starting structures in PBEsol, corrected for its size, and set against HSE06's band edges", "program": "VASP 6.6.1, with our DFT code for the band edges and the permittivity, and pydefect 0.10.1 for the correction"}, "notes": ["Charges from +1 to −1 were calculated, in a supercell of 54 atoms whose images lie 13.2 Å apart. There, at one mean-value k-point, away from Γ, VASP relaxed four defect structures with PBEsol, and then, with r²SCAN+rVV10, the best at each charge that the defect held. A relaxation stops, often at its first step in the second functional, once it is predicted to gain under 4 meV more in the first or 8 meV in the second, and that gain is counted. One that runs out of steps may have up to 50 meV left. The size correction (after Kumagai and Oba) uses a static permittivity of 10.2.", "Only its likeliest places were calculated, so a lower one may have been missed. Only the nearest neighbours are listed, so longer bonds may be left out. HSE06 often makes so wide a gap too narrow, by a few tenths of an eV or, in the widest, by over 2 eV, so levels may lie further from one edge or both than is given, and one just inside the true gap may be missed. The edges' error also passes into the formation energies of charged states, and of those with a shallow or localised carrier.", "The remaining notes are on the crystal's structure and ground state.", "The gap in r²SCAN+rVV10 is typically 20 to 30% too narrow, by our tests."], "structure": {"cell": {"a": 6.243}, "sites": [["Sr", "4a", 0, 0, 0], ["Se", "4b", 0.5, 0.5, 0.5]], "relaxed_in": "r²SCAN+rVV10", "starting_structure": "a measured one from the Crystallography Open Database"}, "values": {"host_band_gap_eV": 3.06, "stable_charges": [1, 0], "transition_levels": [{"charges": "+1/0", "above_valence_band_eV": 3.02, "below_conduction_band_eV": 0.05, "kind": "shallow donor"}], "formation_energy_with_fermi_level_at_valence_band_top_eV": {"+1": -1.84, "0": 1.18}, "formation_energy_with_fermi_level_in_mid_gap_eV": -0.3, "growth_for_these_energies": {"favours_the_defect": "most", "chemical_potentials_from_elements_at_0_K_eV": {"Li": 0.0}, "in_equilibrium_with": ["elemental Li"]}}, "ground_state": {"method": "r²SCAN+rVV10", "program": "our DFT code", "energy_above_hull_meV_per_atom": 0, "magnetic_order": "none"}, "notes_on_the_results": {"notes": ["Aligned by the mean electrostatic potential, HSE06's valence-band top lies 0.32 eV below r²SCAN+rVV10's, and its conduction-band bottom 0.18 eV above r²SCAN+rVV10's, whose gap is 2.57 eV with the supercell's settings. Unless it is said below, a deep level stays put while those edges move, so its depth changes by that edge's shift.", "The level (+1/0) is shallow: no deeper state of its electron was found by a search that began in PBEsol, and a hydrogen-like model with a calculated band mass of 0.39 free-electron masses binds it by roughly 0.05 eV.", "At a charge of +1, it has 4 Se at 2.57 Å and 4 Sr at 2.94 Å.", "With the Fermi level less than 1.84 eV above the valence-band top its energy is below zero, so it would form until it had pushed the Fermi level back."], "on_the_method": {"known_error": "This sort of defect wasn't checked systematically, but donors' levels deeper than 0.1 eV were 0.4 eV from measured ones on average, and anion vacancies' 0.6 eV; formation energies were 0.5 eV off for Schottky and Frenkel pairs, nearly all in halides, and a like calculation of neutral oxygen vacancies was 0.8 eV off."}}, "run_times": {"this_property": ["Our DFT code, r²SCAN single point, 2 runs (2 atoms): 4 s (5×5×5 k-mesh) and 5 s (9×9×9 k-mesh) on 4 vCPUs (AMD EPYC).", "Our DFT code, r²SCAN single point with band energies, 2 runs (2 atoms, 5×5×5 k-mesh): 3 s (bands at 6 k-points) and 5 s (bands at 46 k-points) on 4 vCPUs (AMD EPYC).", "Our DFT code, HSE06 single point with band energies (2 atoms, 5×5×5 k-mesh, bands at 1 k-point): 9 s on 16 vCPUs (Intel Xeon).", "Our DFT code, r²SCAN single point with band energies (2 atoms, 7×7×7 k-mesh, bands at 4 k-points): 6 s on 4 vCPUs (Intel Xeon).", "Our DFT code, r²SCAN DFPT Γ-point phonons, permittivity and Born charges with their ground state (2 atoms, 5×5×5 k-mesh, further k-points of its own for the field's response): 25 s on 4 vCPUs (Intel Xeon).", "pydefect, finite-size charge corrections, 4 runs: 2 s each on 4 vCPUs (AMD EPYC), summing to 8 s.", "Its runs, timed or not, include those on the perfect crystal, and any on an element, but not those behind its hull of competing phases."]}}